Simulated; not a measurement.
{"material": "amorphous Mg₀.₈Sc₀.₂O₀.₉₄N₀.₁ on InAs", "family": "amorphous insulators on silicon, germanium and other cubic channels", "design": {"channel": "InAs", "host": "Mg", "guest": "Sc", "share": 0.2, "nitrogen": 0.1}, "what": "one periodic stack of amorphous Mg₀.₈Sc₀.₂O₀.₉₄N₀.₁ and InAs(001), with two interfaces", "formula": "In48Mg76Sc19As40N11O100", "method": "A stack is periodic, with two abrupt interfaces on InAs(001), and has no native oxide, interlayer, hydrogen or fixed charge. Both of the channel's faces end in In. The insulator has just enough extra anions to take the electrons of the faces' cut bonds. The insulator was melted and quenched between the faces by the learned potential PET-MAD, with every mass set to 25 u, under restraints that keep the channel whole, its back bonds free of anions, the anions apart and the film unpolarised. Then r²SCAN relaxed it for up to about eight steps at one k-point, with the channel's inner planes held, and lined up the two sides by the potentials at their atoms. The insulator's edges are medians over 6 cells of the glass alone, which PET-MAD quenched and r²SCAN relaxed. They are from PBE0 with 1/ε∞ of exact exchange, in one snapshot of PET-MAD's zero-point and 300 K vibrations. The channel's edges are HSE06's at r²SCAN's lattice, with the valence edge raised as spin–orbit coupling raises r²SCAN's. The code is our DFT code, but for the channel's lattice and spin–orbit shift and the glass's ε∞, which are VASP's.", "check_against_measurements": {"summary": "This method failed its check, against internal photoemission from one group on 12 channels and photoemission from seven groups on silicon. Between channels, a change in the insulator's conduction edge over the channel's valence edge was 0.68 eV off (root mean square), where 0.5 was allowed and predicting no change gives 0.70. A change of insulator was 0.69 eV off for electrons, against 0.64, and 0.87 for holes, against 0.92. Without silica, both were about twice as far off as predicting no change. Against internal photoemission, the conduction edges of insulators other than silica lay 0.5 eV too low on silicon, on average, and 0.5 eV too high on germanium. Barriers for holes were 0.7 eV too high on average, and Al₂O₃'s and HfO₂'s on silicon 0.9 to 2.3 eV too high. Nine of the alloy channels weren't compared, SiGe among them. The channel's gap, which the barrier for electrons subtracts, is unchecked, as are the density, the permittivity and the bonds.", "properties": {}}, "caveats": ["The potential feels no long-range field, and it sets where the ions near the interface end up, and so the interface's dipole. Melting eight pairs again in r²SCAN moved their mean barriers by up to 0.7 eV, and the standard errors leave that out.", "A stack has a gap if r²SCAN gives it over 0.3 eV at its one k-point. The others are averaged in, and the mean is unsound if they are the majority.", "By our own rule, a cell is partly crystallised if its cations' strongest Bragg peak is over half a perfect crystal's. Glassy ones have 0.15 to 0.4 of it, and some lie between.", "The hybrid's gaps of these glasses can miss those of real films by about 2 eV either way. Silica's is 9.9 eV against a measured 8.9 (Afanas'ev and Stesmans, 2000)."], "this_stack": {"electron_barrier_ev": 2.954, "hole_barrier_ev": 1.517, "r2scan_gap_at_one_k_point_ev": 0.814}, "mean_of_all_stacks": {"electron_barrier_ev": 2.784, "hole_barrier_ev": 1.686, "percent_with_a_gap": 90.0}, "partly_crystallised": false, "strongest_bragg_peak_of_the_cations": 0.234, "mean_atom_of_the_channel_faces": {"bonds_to_insulator_anions": 2.125, "bonds_to_insulator_cations": 0.688, "bonds_along_the_face": 0.0, "share_with_under_four_bonds": 0.0}, "largest_force_left_ev_angstrom": 0.433, "quench_ps": 13.8, "structure_from_learned_potential": {"lattice_angstrom": [[12.219, 0.0, 0.0], [0.0, 12.219, 0.0], [0.0, 0.0, 34.317]], "sites_fractional": [["In", 0.9802, 0.013, 0.4555], ["In", 0.2613, 0.2582, 0.4492], ["In", 0.9554, 0.4983, 0.4449], ["In", 0.2803, 0.7637, 0.4404], ["In", 0.4954, 0.988, 0.4465], ["In", 0.7788, 0.2788, 0.4449], ["In", 0.4746, 0.4504, 0.4431], ["In", 0.7731, 0.7694, 0.4348], ["As", 0.125, 0.3874, 0.4062], ["As", 0.3766, 0.1253, 0.4035], ["As", 0.1263, 0.8818, 0.4037], ["As", 0.3881, 0.6162, 0.4019], ["As", 0.6311, 0.3717, 0.3998], ["As", 0.8832, 0.1334, 0.4018], ["As", 0.6281, 0.8858, 0.3985], ["As", 0.8733, 0.6262, 0.3932], ["In", 0.0109, 0.2592, 0.3572], ["In", 0.2507, 0.9998, 0.3572], ["In", 0.0122, 0.7597, 0.3555], ["In", 0.2479, 0.5004, 0.3568], ["In", 0.4992, 0.2464, 0.3561], ["In", 0.7574, 0.0092, 0.3552], ["In", 0.5044, 0.7517, 0.3556], ["In", 0.7455, 0.4981, 0.3531], ["As", 0.125, 0.125, 0.3115], ["As", 0.375, 0.375, 0.3115], ["As", 0.125, 0.625, 0.3115], ["As", 0.375, 0.875, 0.3115], ["As", 0.625, 0.125, 0.3115], ["As", 0.875, 0.375, 0.3115], ["As", 0.625, 0.625, 0.3115], ["As", 0.875, 0.875, 0.3115], ["In", 0.0, 0.0, 0.267], ["In", 0.25, 0.25, 0.267], ["In", 0.0, 0.5, 0.267], ["In", 0.25, 0.75, 0.267], ["In", 0.5, 0.0, 0.267], ["In", 0.75, 0.25, 0.267], ["In", 0.5, 0.5, 0.267], ["In", 0.75, 0.75, 0.267], ["As", 0.125, 0.375, 0.2225], ["As", 0.375, 0.125, 0.2225], ["As", 0.125, 0.875, 0.2225], ["As", 0.375, 0.625, 0.2225], ["As", 0.625, 0.375, 0.2225], ["As", 0.875, 0.125, 0.2225], ["As", 0.625, 0.875, 0.2225], ["As", 0.875, 0.625, 0.2225], ["In", 0.0, 0.25, 0.178], ["In", 0.25, 0.0, 0.178], ["In", 0.0, 0.75, 0.178], ["In", 0.25, 0.5, 0.178], ["In", 0.5, 0.25, 0.178], ["In", 0.75, 0.0, 0.178], ["In", 0.5, 0.75, 0.178], ["In", 0.75, 0.5, 0.178], ["As", 0.125, 0.125, 0.1335], ["As", 0.375, 0.375, 0.1335], ["As", 0.125, 0.625, 0.1335], ["As", 0.375, 0.875, 0.1335], ["As", 0.625, 0.125, 0.1335], ["As", 0.875, 0.375, 0.1335], ["As", 0.625, 0.625, 0.1335], ["As", 0.875, 0.875, 0.1335], ["In", 0.0015, 0.999, 0.0863], ["In", 0.2511, 0.2496, 0.0903], ["In", 0.9886, 0.5103, 0.0874], ["In", 0.2436, 0.7557, 0.0883], ["In", 0.4921, 0.0073, 0.0888], ["In", 0.7499, 0.2553, 0.0871], ["In", 0.5019, 0.5009, 0.0889], ["In", 0.7506, 0.7507, 0.0896], ["As", 0.1426, 0.3963, 0.0466], ["As", 0.3762, 0.1395, 0.0421], ["As", 0.1196, 0.8667, 0.0377], ["As", 0.3832, 0.6401, 0.0465], ["As", 0.6334, 0.3904, 0.0419], ["As", 0.8967, 0.1468, 0.0404], ["As", 0.6237, 0.8782, 0.0465], ["As", 0.86, 0.6304, 0.0391], ["In", 0.0771, 0.2697, 0.9926], ["In", 0.2412, 0.016, 0.0007], ["In", 0.9857, 0.7381, 0.9892], ["In", 0.2923, 0.4972, 0.0014], ["In", 0.5059, 0.2817, 0.995], ["In", 0.7322, 0.0341, 0.0122], ["In", 0.5179, 0.7438, 0.9981], ["In", 0.7111, 0.539, 0.9885], ["O", 0.0966, 0.3474, 0.9395], ["Mg", 0.2357, 0.6359, 0.7013], ["Sc", 0.1392, 0.6267, 0.8187], ["Mg", 0.509, 0.8848, 0.7472], ["O", 0.8803, 0.4605, 0.6493], ["O", 0.4802, 0.7722, 0.6471], ["O", 0.585, 0.3109, 0.9373], ["Mg", 0.0998, 0.1796, 0.7123], ["O", 0.1634, 0.196, 0.64], ["Mg", 0.2622, 0.432, 0.8313], ["Mg", 0.504, 0.5029, 0.8485], ["Mg", 0.4343, 0.9565, 0.9042], ["Mg", 0.4323, 0.9419, 0.8236], ["Mg", 0.6529, 0.0642, 0.8696], ["Mg", 0.7078, 0.3819, 0.9107], ["Mg", 0.0295, 0.1526, 0.8012], ["O", 0.5439, 0.706, 0.5487], ["O", 0.8318, 0.3278, 0.7144], ["Mg", 0.2775, 0.9804, 0.5923], ["O", 0.9964, 0.5192, 0.5711], ["O", 0.6097, 0.7626, 0.7269], ["O", 0.8267, 0.9996, 0.6984], ["Mg", 0.021, 0.7201, 0.7353], ["Mg", 0.8733, 0.5912, 0.9087], ["O", 0.1861, 0.1223, 0.7928], ["O", 0.176, 0.7122, 0.8736], ["O", 0.3173, 0.5628, 0.5482], ["O", 0.9146, 0.846, 0.4599], ["Mg", 0.872, 0.857, 0.6664], ["O", 0.2811, 0.1309, 0.7167], ["O", 0.9423, 0.8878, 0.9555], ["Sc", 0.1374, 0.0973, 0.5332], ["Sc", 0.7169, 0.5438, 0.8191], ["N", 0.8821, 0.3785, 0.4805], ["Sc", 0.7785, 0.7324, 0.6003], ["Mg", 0.5948, 0.101, 0.7926], ["O", 0.1307, 0.1859, 0.4808], ["O", 0.9726, 0.2651, 0.845], ["Mg", 0.4732, 0.3345, 0.7864], ["Mg", 0.2781, 0.2778, 0.7451], ["O", 0.9698, 0.1523, 0.7479], ["O", 0.0505, 0.8838, 0.7411], ["Mg", 0.7977, 0.3183, 0.659], ["O", 0.6434, 0.1402, 0.7388], ["N", 0.7791, 0.8207, 0.8019], ["O", 0.5447, 0.9483, 0.5842], ["N", 0.5113, 0.9807, 0.6923], ["O", 0.6776, 0.2528, 0.4968], ["O", 0.4423, 0.2909, 0.7314], ["O", 0.1381, 0.7342, 0.5902], ["O", 0.3781, 0.8836, 0.4675], ["Sc", 0.0498, 0.7929, 0.4903], ["O", 0.9607, 0.7913, 0.5389], ["O", 0.2584, 0.5489, 0.9454], ["O", 0.7857, 0.5989, 0.5599], ["O", 0.7148, 0.6379, 0.6459], ["Mg", 0.2516, 0.8565, 0.8615], ["O", 0.5967, 0.9741, 0.8289], ["O", 0.3379, 0.0225, 0.9496], ["O", 0.931, 0.8249, 0.8791], ["Sc", 0.624, 0.5043, 0.6405], ["Mg", 0.5194, 0.3195, 0.5239], ["O", 0.4629, 0.7973, 0.7917], ["Mg", 0.3328, 0.4888, 0.6092], ["Mg", 0.8352, 0.8678, 0.513], ["O", 0.8405, 0.0293, 0.4953], ["O", 0.8651, 0.5751, 0.8504], ["O", 0.9247, 0.7057, 0.624], ["Mg", 0.6672, 0.628, 0.5229], ["N", 0.3991, 0.4003, 0.8794], ["Mg", 0.4421, 0.703, 0.8389], ["Mg", 0.0052, 0.9734, 0.8739], ["Mg", 0.9676, 0.0069, 0.7242], ["Sc", 0.71, 0.1009, 0.5161], ["Mg", 0.0987, 0.485, 0.7495], ["Mg", 0.6713, 0.0328, 0.6985], ["Mg", 0.0651, 0.603, 0.6137], ["Mg", 0.4657, 0.4899, 0.9325], ["Mg", 0.2296, 0.0622, 0.9081], ["O", 0.1693, 0.6349, 0.7527], ["O", 0.8709, 0.7457, 0.7078], ["O", 0.783, 0.3436, 0.5756], ["O", 0.7224, 0.5852, 0.7596], ["Sc", 0.7105, 0.2922, 0.8299], ["O", 0.4916, 0.5492, 0.6133], ["Mg", 0.104, 0.5135, 0.9311], ["Mg", 0.9325, 0.6291, 0.5378], ["Sc", 0.5184, 0.0287, 0.6354], ["Mg", 0.5076, 0.2769, 0.8846], ["O", 0.6549, 0.4305, 0.8596], ["O", 0.6713, 0.0925, 0.6401], ["O", 0.5365, 0.1963, 0.5649], ["Mg", 0.4677, 0.0567, 0.5477], ["O", 0.7644, 0.112, 0.5701], ["Mg", 0.0647, 0.2524, 0.8928], ["Sc", 0.2939, 0.1674, 0.8315], ["Mg", 0.2722, 0.0018, 0.7638], ["O", 0.9846, 0.0049, 0.8193], ["Mg", 0.2555, 0.0797, 0.6634], ["O", 0.4081, 0.3783, 0.5651], ["O", 0.5044, 0.8609, 0.9519], ["O", 0.9042, 0.2055, 0.6353], ["Mg", 0.2776, 0.9141, 0.5097], ["O", 0.168, 0.4473, 0.6149], ["Mg", 0.2668, 0.3565, 0.9126], ["Mg", 0.9732, 0.3954, 0.6935], ["O", 0.3169, 0.3119, 0.7993], ["Mg", 0.8559, 0.4795, 0.5934], ["O", 0.686, 0.7986, 0.893], ["Mg", 0.4814, 0.7974, 0.591], ["Mg", 0.7468, 0.3882, 0.5217], ["Mg", 0.0344, 0.306, 0.4987], ["N", 0.3905, 0.3465, 0.4795], ["Sc", 0.2621, 0.7132, 0.5529], ["O", 0.4551, 0.6168, 0.8921], ["Mg", 0.82, 0.4629, 0.7462], ["Sc", 0.5499, 0.5986, 0.7468], ["O", 0.1498, 0.4159, 0.5154], ["O", 0.5557, 0.2344, 0.8263], ["Mg", 0.6299, 0.7715, 0.6706], ["O", 0.2359, 0.8703, 0.804], ["Mg", 0.1537, 0.569, 0.5009], ["Mg", 0.4383, 0.6253, 0.6661], ["O", 0.6006, 0.4756, 0.5201], ["O", 0.7333, 0.2274, 0.886], ["O", 0.5467, 0.5161, 0.6919], ["N", 0.3117, 0.6088, 0.8216], ["O", 0.0083, 0.6186, 0.4866], ["Sc", 0.8082, 0.8887, 0.9118], ["O", 0.3776, 0.1009, 0.6198], ["O", 0.7937, 0.4839, 0.9387], ["Mg", 0.8687, 0.1547, 0.868], ["O", 0.5978, 0.6511, 0.8329], ["O", 0.9576, 0.5325, 0.7236], ["O", 0.2895, 0.6169, 0.6469], ["Sc", 0.4573, 0.1208, 0.7266], ["Mg", 0.3063, 0.412, 0.5249], ["O", 0.3386, 0.0315, 0.8627], ["Sc", 0.2089, 0.339, 0.6566], ["O", 0.9291, 0.9589, 0.6239], ["Mg", 0.8344, 0.0707, 0.6475], ["O", 0.5712, 0.0012, 0.5037], ["O", 0.3006, 0.8684, 0.7279], ["O", 0.2162, 0.2117, 0.8835], ["O", 0.5396, 0.4789, 0.7889], ["Mg", 0.0653, 0.7787, 0.9074], ["Mg", 0.5511, 0.7314, 0.9161], ["O", 0.0885, 0.0362, 0.6843], ["N", 0.5739, 0.6133, 0.9629], ["Mg", 0.2197, 0.7611, 0.6372], ["O", 0.2663, 0.9144, 0.6476], ["O", 0.1179, 0.0046, 0.583], ["Mg", 0.6062, 0.8449, 0.5257], ["N", 0.2095, 0.7329, 0.4973], ["O", 0.3024, 0.0573, 0.5372], ["O", 0.5969, 0.1259, 0.9903], ["Mg", 0.952, 0.4234, 0.8279], ["Mg", 0.8893, 0.2185, 0.578], ["Mg", 0.0201, 0.8617, 0.5887], ["Mg", 0.665, 0.1615, 0.9389], ["O", 0.3807, 0.3781, 0.9695], ["O", 0.9827, 0.1115, 0.9066], ["O", 0.3916, 0.6537, 0.7234], ["O", 0.1721, 0.472, 0.8791], ["O", 0.0323, 0.2393, 0.5525], ["Mg", 0.7131, 0.9677, 0.5952], ["O", 0.6367, 0.3364, 0.6446], ["O", 0.7847, 0.0446, 0.952], ["Sc", 0.9551, 0.0472, 0.9594], ["Mg", 0.6677, 0.2269, 0.5983], ["N", 0.4348, 0.0456, 0.7764], ["Mg", 0.0901, 0.3908, 0.5697], ["O", 0.7699, 0.1438, 0.8072], ["Mg", 0.4955, 0.0187, 0.9679], ["Sc", 0.6462, 0.8127, 0.8339], ["O", 0.5484, 0.0767, 0.9116], ["N", 0.1375, 0.3511, 0.7124], ["O", 0.3414, 0.849, 0.5646], ["O", 0.0217, 0.7295, 0.8003], ["O", 0.3728, 0.3511, 0.6467], ["Mg", 0.484, 0.5473, 0.5559], ["O", 0.8025, 0.0061, 0.8718], ["O", 0.1045, 0.9592, 0.4986], ["Mg", 0.3911, 0.8676, 0.681], ["Mg", 0.1548, 0.8882, 0.6985], ["Mg", 0.8235, 0.9784, 0.8143], ["Sc", 0.2883, 0.595, 0.8871], ["O", 0.7108, 0.7551, 0.4903], ["O", 0.0909, 0.4707, 0.8052], ["Mg", 0.0468, 0.0833, 0.6293], ["Mg", 0.496, 0.3595, 0.6846], ["O", 0.1112, 0.1096, 0.9746], ["Sc", 0.3134, 0.7375, 0.7706], ["N", 0.0061, 0.6463, 0.9388], ["Mg", 0.0738, 0.8819, 0.7958], ["O", 0.8079, 0.3992, 0.7992], ["O", 0.1431, 0.9282, 0.8962], ["Mg", 0.7606, 0.7445, 0.7497], ["Mg", 0.871, 0.615, 0.6739], ["O", 0.4194, 0.834, 0.8695], ["O", 0.7416, 0.8542, 0.5581], ["Mg", 0.4142, 0.2554, 0.6011], ["Mg", 0.894, 0.7353, 0.8327], ["O", 0.1213, 0.7362, 0.6806], ["Mg", 0.8085, 0.196, 0.7486], ["O", 0.7266, 0.8571, 0.638]]}, "structure_after_r2scan": {"lattice_angstrom": [[12.219, 0.0, 0.0], [0.0, 12.219, 0.0], [0.0, 0.0, 34.317]], "sites_fractional": [["In", 0.9716, 0.9985, 0.4568], ["In", 0.2562, 0.2551, 0.4511], ["In", 0.9318, 0.487, 0.4454], ["In", 0.2734, 0.7539, 0.44], ["In", 0.4851, 0.9779, 0.448], ["In", 0.7711, 0.2616, 0.4443], ["In", 0.4888, 0.4461, 0.4541], ["In", 0.7625, 0.7626, 0.4343], ["As", 0.122, 0.3899, 0.4086], ["As", 0.3721, 0.1216, 0.4049], ["As", 0.1222, 0.8784, 0.4041], ["As", 0.3934, 0.6077, 0.4054], ["As", 0.6264, 0.3686, 0.4016], ["As", 0.884, 0.1236, 0.402], ["As", 0.6213, 0.884, 0.3984], ["As", 0.8669, 0.6215, 0.3928], ["In", 0.0097, 0.258, 0.3587], ["In", 0.248, 0.9971, 0.3579], ["In", 0.009, 0.756, 0.3562], ["In", 0.2501, 0.5007, 0.3587], ["In", 0.4958, 0.244, 0.3576], ["In", 0.7539, 0.0055, 0.3556], ["In", 0.499, 0.7458, 0.3568], ["In", 0.7396, 0.4925, 0.3535], ["As", 0.125, 0.125, 0.3115], ["As", 0.375, 0.375, 0.3115], ["As", 0.125, 0.625, 0.3115], ["As", 0.375, 0.875, 0.3115], ["As", 0.625, 0.125, 0.3115], ["As", 0.875, 0.375, 0.3115], ["As", 0.625, 0.625, 0.3115], ["As", 0.875, 0.875, 0.3115], ["In", 0.0, 0.0, 0.267], ["In", 0.25, 0.25, 0.267], ["In", 0.0, 0.5, 0.267], ["In", 0.25, 0.75, 0.267], ["In", 0.5, 0.0, 0.267], ["In", 0.75, 0.25, 0.267], ["In", 0.5, 0.5, 0.267], ["In", 0.75, 0.75, 0.267], ["As", 0.125, 0.375, 0.2225], ["As", 0.375, 0.125, 0.2225], ["As", 0.125, 0.875, 0.2225], ["As", 0.375, 0.625, 0.2225], ["As", 0.625, 0.375, 0.2225], ["As", 0.875, 0.125, 0.2225], ["As", 0.625, 0.875, 0.2225], ["As", 0.875, 0.625, 0.2225], ["In", 0.0, 0.25, 0.178], ["In", 0.25, 0.0, 0.178], ["In", 0.0, 0.75, 0.178], ["In", 0.25, 0.5, 0.178], ["In", 0.5, 0.25, 0.178], ["In", 0.75, 0.0, 0.178], ["In", 0.5, 0.75, 0.178], ["In", 0.75, 0.5, 0.178], ["As", 0.125, 0.125, 0.1335], ["As", 0.375, 0.375, 0.1335], ["As", 0.125, 0.625, 0.1335], ["As", 0.375, 0.875, 0.1335], ["As", 0.625, 0.125, 0.1335], ["As", 0.875, 0.375, 0.1335], ["As", 0.625, 0.625, 0.1335], ["As", 0.875, 0.875, 0.1335], ["In", 0.0032, 0.9967, 0.0854], ["In", 0.2503, 0.2498, 0.0892], ["In", 0.9898, 0.5077, 0.0868], ["In", 0.2438, 0.7549, 0.0883], ["In", 0.4922, 0.0059, 0.0885], ["In", 0.7523, 0.2525, 0.0874], ["In", 0.5013, 0.5009, 0.0883], ["In", 0.7529, 0.7477, 0.0894], ["As", 0.1378, 0.3915, 0.0451], ["As", 0.3747, 0.1345, 0.042], ["As", 0.1178, 0.8599, 0.0374], ["As", 0.3794, 0.6375, 0.0463], ["As", 0.6363, 0.3876, 0.0437], ["As", 0.894, 0.1436, 0.0401], ["As", 0.6212, 0.8717, 0.0474], ["As", 0.8569, 0.622, 0.0393], ["In", 0.0655, 0.2591, 0.9929], ["In", 0.2383, 0.0097, 0.0004], ["In", 0.9852, 0.724, 0.9893], ["In", 0.2898, 0.491, 0.0015], ["In", 0.5126, 0.2733, 0.9975], ["In", 0.7303, 0.0246, 0.0127], ["In", 0.5158, 0.7397, 0.9979], ["In", 0.7031, 0.5334, 0.9883], ["O", 0.0931, 0.3278, 0.9384], ["Mg", 0.2329, 0.6247, 0.698], ["Sc", 0.1325, 0.6133, 0.8168], ["Mg", 0.5294, 0.8488, 0.7477], ["O", 0.8138, 0.4446, 0.6481], ["O", 0.4803, 0.7728, 0.6459], ["O", 0.5864, 0.295, 0.9399], ["Mg", 0.1164, 0.1494, 0.7277], ["O", 0.1722, 0.1738, 0.6312], ["Mg", 0.2484, 0.4162, 0.8258], ["Mg", 0.5068, 0.4798, 0.8506], ["Mg", 0.4299, 0.9422, 0.9036], ["Mg", 0.4288, 0.9254, 0.8233], ["Mg", 0.647, 0.0547, 0.8683], ["Mg", 0.7045, 0.3693, 0.9124], ["Mg", 0.0169, 0.1338, 0.8031], ["O", 0.5392, 0.6871, 0.5488], ["O", 0.8163, 0.2972, 0.7163], ["Mg", 0.269, 0.9641, 0.5932], ["O", 0.9798, 0.5003, 0.5761], ["O", 0.6156, 0.7301, 0.7271], ["O", 0.8154, 0.9899, 0.6996], ["Mg", 0.0187, 0.7082, 0.7333], ["Mg", 0.8731, 0.5784, 0.9099], ["O", 0.1704, 0.1028, 0.7865], ["O", 0.1717, 0.6914, 0.8718], ["O", 0.3236, 0.5496, 0.5544], ["O", 0.9055, 0.8332, 0.4601], ["Mg", 0.8752, 0.8253, 0.6656], ["O", 0.2856, 0.1194, 0.7161], ["O", 0.9328, 0.8713, 0.9584], ["Sc", 0.1306, 0.0848, 0.5347], ["Sc", 0.7207, 0.5289, 0.8208], ["N", 0.8723, 0.3619, 0.481], ["Sc", 0.7648, 0.7143, 0.6006], ["Mg", 0.585, 0.0876, 0.7949], ["O", 0.1294, 0.1786, 0.483], ["O", 0.9666, 0.2458, 0.8458], ["Mg", 0.4719, 0.3128, 0.7883], ["Mg", 0.287, 0.2731, 0.7409], ["O", 0.9612, 0.1367, 0.7496], ["O", 0.0361, 0.8709, 0.7383], ["Mg", 0.7765, 0.2911, 0.6617], ["O", 0.6328, 0.1168, 0.7415], ["N", 0.7735, 0.8005, 0.8033], ["O", 0.5312, 0.9204, 0.5815], ["N", 0.5049, 0.9496, 0.6994], ["O", 0.6672, 0.234, 0.4948], ["O", 0.4481, 0.2728, 0.7324], ["O", 0.1233, 0.7148, 0.5894], ["O", 0.3667, 0.8739, 0.4688], ["Sc", 0.0375, 0.7761, 0.4905], ["O", 0.9506, 0.7755, 0.5395], ["O", 0.2618, 0.5311, 0.9436], ["O", 0.7732, 0.581, 0.559], ["O", 0.6957, 0.6313, 0.6464], ["Mg", 0.2476, 0.8388, 0.861], ["O", 0.5909, 0.9572, 0.8287], ["O", 0.3313, 0.0166, 0.9488], ["O", 0.9266, 0.8052, 0.8814], ["Sc", 0.6333, 0.4807, 0.6437], ["Mg", 0.4996, 0.2945, 0.5257], ["O", 0.4535, 0.7859, 0.791], ["Mg", 0.3306, 0.4713, 0.6114], ["Mg", 0.8246, 0.8531, 0.5134], ["O", 0.8312, 0.016, 0.4959], ["O", 0.8676, 0.5606, 0.8518], ["O", 0.9091, 0.6845, 0.6262], ["Mg", 0.6603, 0.616, 0.5205], ["N", 0.3993, 0.3811, 0.8818], ["Mg", 0.4397, 0.6831, 0.8369], ["Mg", 0.0026, 0.9509, 0.875], ["Mg", 0.9601, 0.9987, 0.7206], ["Sc", 0.6993, 0.086, 0.5172], ["Mg", 0.0921, 0.4673, 0.7462], ["Mg", 0.6606, 0.0181, 0.6987], ["Mg", 0.0497, 0.593, 0.6167], ["Mg", 0.4503, 0.4762, 0.9333], ["Mg", 0.2257, 0.0441, 0.9052], ["O", 0.1625, 0.6176, 0.7492], ["O", 0.8683, 0.7182, 0.7085], ["O", 0.7659, 0.3213, 0.5729], ["O", 0.7238, 0.561, 0.7606], ["Sc", 0.7109, 0.2776, 0.832], ["O", 0.4975, 0.5256, 0.6154], ["Mg", 0.1057, 0.4943, 0.9305], ["Mg", 0.9253, 0.6117, 0.5405], ["Sc", 0.5032, 0.9741, 0.6391], ["Mg", 0.5007, 0.2505, 0.8889], ["O", 0.6589, 0.4179, 0.861], ["O", 0.6494, 0.06, 0.6399], ["O", 0.5288, 0.1756, 0.5637], ["Mg", 0.4589, 0.0374, 0.5494], ["O", 0.7551, 0.0893, 0.572], ["Mg", 0.0593, 0.2293, 0.8927], ["Sc", 0.2919, 0.1403, 0.8242], ["Mg", 0.2651, 0.9788, 0.7642], ["O", 0.9771, 0.9857, 0.8212], ["Mg", 0.2541, 0.0651, 0.6639], ["O", 0.3966, 0.3542, 0.5677], ["O", 0.4973, 0.8551, 0.9518], ["O", 0.8875, 0.1856, 0.6366], ["Mg", 0.2651, 0.8984, 0.5112], ["O", 0.1607, 0.4319, 0.6173], ["Mg", 0.2572, 0.3324, 0.9053], ["Mg", 0.9674, 0.3402, 0.7002], ["O", 0.3114, 0.2931, 0.7977], ["Mg", 0.8351, 0.4566, 0.5919], ["O", 0.681, 0.7812, 0.8954], ["Mg", 0.4643, 0.7723, 0.589], ["Mg", 0.7338, 0.3687, 0.5196], ["Mg", 0.0264, 0.2944, 0.4999], ["N", 0.3817, 0.3407, 0.4824], ["Sc", 0.244, 0.6866, 0.5513], ["O", 0.4505, 0.5985, 0.8905], ["Mg", 0.8136, 0.4347, 0.7466], ["Sc", 0.5581, 0.5702, 0.7473], ["O", 0.1404, 0.4099, 0.5173], ["O", 0.5562, 0.218, 0.8296], ["Mg", 0.6289, 0.7615, 0.6715], ["O", 0.2248, 0.85, 0.804], ["Mg", 0.1372, 0.5477, 0.4891], ["Mg", 0.4454, 0.6131, 0.664], ["O", 0.5865, 0.4637, 0.5135], ["O", 0.7337, 0.2129, 0.8879], ["O", 0.5457, 0.4943, 0.6939], ["N", 0.3049, 0.5923, 0.8188], ["O", 0.9892, 0.6034, 0.4873], ["Sc", 0.8025, 0.8723, 0.9136], ["O", 0.3823, 0.0734, 0.6219], ["O", 0.7883, 0.475, 0.9399], ["Mg", 0.8636, 0.1331, 0.869], ["O", 0.5961, 0.6354, 0.8315], ["O", 0.9479, 0.4919, 0.719], ["O", 0.2951, 0.6094, 0.6448], ["Sc", 0.451, 0.1008, 0.7297], ["Mg", 0.2974, 0.4058, 0.5285], ["O", 0.3292, 0.0057, 0.8619], ["Sc", 0.1994, 0.3145, 0.6554], ["O", 0.9392, 0.937, 0.6294], ["Mg", 0.8233, 0.0407, 0.6456], ["O", 0.5626, 0.9865, 0.5042], ["O", 0.2762, 0.8532, 0.7289], ["O", 0.2089, 0.1901, 0.8793], ["O", 0.5395, 0.4564, 0.7903], ["Mg", 0.0653, 0.7565, 0.9071], ["Mg", 0.5378, 0.7201, 0.9149], ["O", 0.0929, 0.0324, 0.6866], ["N", 0.5657, 0.6073, 0.963], ["Mg", 0.2155, 0.7475, 0.6338], ["O", 0.264, 0.8969, 0.6487], ["O", 0.1098, 0.987, 0.5823], ["Mg", 0.5955, 0.8307, 0.5272], ["N", 0.1966, 0.7078, 0.4944], ["O", 0.2952, 0.0396, 0.5392], ["O", 0.5945, 0.1129, 0.9909], ["Mg", 0.9527, 0.4047, 0.8284], ["Mg", 0.8769, 0.2016, 0.5788], ["Mg", 0.0147, 0.8487, 0.5879], ["Mg", 0.6654, 0.1479, 0.9393], ["O", 0.3909, 0.3757, 0.9763], ["O", 0.9795, 0.0889, 0.9069], ["O", 0.3876, 0.6595, 0.7189], ["O", 0.1676, 0.4516, 0.877], ["O", 0.0211, 0.2261, 0.5534], ["Mg", 0.6919, 0.9484, 0.5945], ["O", 0.6187, 0.3059, 0.6458], ["O", 0.7822, 0.0316, 0.9532], ["Sc", 0.9526, 0.0303, 0.9605], ["Mg", 0.6524, 0.2002, 0.5999], ["N", 0.4119, 0.0534, 0.7838], ["Mg", 0.0805, 0.379, 0.5715], ["O", 0.7642, 0.1248, 0.8097], ["Mg", 0.4884, 0.014, 0.9668], ["Sc", 0.643, 0.7958, 0.8368], ["O", 0.5406, 0.0724, 0.9104], ["N", 0.1361, 0.3229, 0.7134], ["O", 0.3205, 0.8229, 0.5656], ["O", 0.0151, 0.715, 0.7982], ["O", 0.3619, 0.332, 0.6493], ["Mg", 0.4849, 0.5319, 0.5585], ["O", 0.792, 0.9868, 0.8729], ["O", 0.0955, 0.9441, 0.4999], ["Mg", 0.38, 0.833, 0.6877], ["Mg", 0.1438, 0.8757, 0.6959], ["Mg", 0.816, 0.9593, 0.8153], ["Sc", 0.2859, 0.573, 0.8839], ["O", 0.6996, 0.745, 0.4894], ["O", 0.0871, 0.4552, 0.8027], ["Mg", 0.0458, 0.0676, 0.6311], ["Mg", 0.4918, 0.3387, 0.6839], ["O", 0.1019, 0.0976, 0.978], ["Sc", 0.3056, 0.7235, 0.7693], ["N", 0.0087, 0.6279, 0.9401], ["Mg", 0.064, 0.8686, 0.7933], ["O", 0.8081, 0.3826, 0.801], ["O", 0.1401, 0.9063, 0.8977], ["Mg", 0.7635, 0.7201, 0.7513], ["Mg", 0.8534, 0.5879, 0.675], ["O", 0.4243, 0.8136, 0.87], ["O", 0.7326, 0.8369, 0.5585], ["Mg", 0.4064, 0.2311, 0.6041], ["Mg", 0.8928, 0.72, 0.8336], ["O", 0.114, 0.7203, 0.6772], ["Mg", 0.797, 0.1652, 0.7497], ["O", 0.727, 0.8465, 0.6384]]}, "definitions": "The barrier for holes is the channel's valence edge less the insulator's, and that for electrons is the insulator's conduction edge less the channel's. By our own rule, the glass's valence edge passes over one filled level for every 20 anions, which in oxides usually puts it 0.2 to 0.7 eV under the highest, and with nitrogen can put it further. Its conduction edge passes over up to as many empty levels that are spread over fewer than ten atoms.", "run_times": ["r²SCAN and HSE06 on the channel's crystal in our DFT code (8 atoms): 52 s on 16 vCPUs (AMD EPYC).", "melt, quench and vibrations of the glass with PET-MAD, 6 runs (123 atoms): 1,158 to 2,441 s each on 4 vCPUs (AMD EPYC, Intel Xeon).", "r²SCAN relaxation of the glass in our DFT code, 6 runs (123 atoms): 142 to 513 s each on 16 vCPUs (Intel Xeon).", "levels of the glass in our DFT code, once with HSE06 and twice with dielectric-dependent PBE0, 6 runs (123 atoms): 346 to 583 s each on 16 vCPUs (AMD EPYC).", "melt and quench of the insulator on the channel with PET-MAD, 10 runs (294 atoms): 1,305 to 1,691 s each on 16 vCPUs (AMD EPYC).", "r²SCAN relaxation of the stack in our DFT code, 10 runs (294 atoms): 395 to 929 s each on 16 vCPUs (AMD EPYC, Intel Xeon)."]}